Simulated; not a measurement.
{"formula": "Nb2FePdSn2", "space_group": "I-42d", "property": "electronic permittivity and Born charges", "method": {"name": "HSE06 perturbation theory, with the ions held, on the structure from r²SCAN", "program": "dft", "known_error": "In our tests of HSE06 on 19 crystals without moments, the electronic permittivity was typically 2% from the measured one, and at worst 35% too low."}, "notes": ["The structure's stability wasn't tested in HSE06.", "The values leave out spin–orbit coupling.", "The remaining notes are on the crystal's structure and ground state.", "r²SCAN puts the magnetic metals Cr, Fe and Co too low in energy beside many of their compounds, so one that has been made can seem unstable, most of all where that element is among its competing phases.", "In an intermetallic compound, boride, carbide or silicide of a transition metal, the gap in r²SCAN can be too wide as well as too narrow."], "caution": "Some of these results are doubtful; see the notes after them.", "structure": {"cell": {"a": 6.101, "c": 12.091}, "sites": [["Nb", "8d", 0.2289, 0.25, 0.125], ["Fe", "4a", 0, 0, 0], ["Pd", "4b", 0, 0, 0.5], ["Sn", "8d", 0.7554, 0.25, 0.125]], "relaxed_in": "r²SCAN", "starting_structure": "a calculated one from the Open Quantum Materials Database"}, "values": {"electronic_permittivity": null, "refractive_index": null, "principal_refractive_indices": null, "birefringence": null, "reflectance_below_the_gap": null, "electronic_polarisability_Å3_per_formula_unit": null, "electronic_permittivity_tensor": null, "born_charges_e": null}, "ground_state": {"method": "r²SCAN", "program": "dft", "energy_above_hull_meV_per_atom": 48, "magnetic_order": "none"}, "notes_on_the_results": {"notes": ["Those differ slightly, which adds to the error of any difference between the runs, and can by itself fail a check.", "The numbers that follow are only as calculated, and are too unsure to count as results. The response to a field didn't converge with the k-points of our usual mesh, and no finer one was run.", "Electronic permittivity ε∞, with the ions held: 21.78 in the plane of a and b and 21.68 along c, with a mean of 21.75. Well below the gap and above the vibrations, the mean gives a refractive index of 4.664, and the birefringence is 0.011, with the lower index for a field along c.", "Born charges in e, as means over directions: Nb +4.57 (principal values +3.36, +4.32 and +6.03), Fe −7.84, Pd −4.43, Sn +1.56.", "Where the gap without exact exchange is narrow or closed, as it is here, HSE06's electronic permittivity can be far off."]}, "run_times": {"this_property": ["HSE06 single point (12 atoms, 32 k-points): 38 s on 16 vCPUs (Intel Xeon).", "HSE06 DFPT permittivity and Born charges with their ground state (12 atoms, 32 k-points): 19 min on 16 vCPUs (Intel Xeon).", "r²SCAN DFPT permittivity and Born charges with their ground state (12 atoms, 32 k-points): 6.4 min on 4 vCPUs (Intel Xeon).", "r²SCAN DFPT permittivity and Born charges with their ground state (12 atoms, 5×5×5 k-mesh, 8×8×8 k-mesh for the density and further k-points of its own for the field's response): 1.9 min on 16 vCPUs (Intel Xeon).", "Together these used 6.2 vCPU-hours."]}}